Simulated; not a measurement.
{"formula": "La2Mg4IrAu", "space_group": "Amm2", "property": "Mössbauer parameters", "of": {"nucleus": "193Ir"}, "method": {"name": "r²SCAN", "program": "dft", "known_error": "These runs use's own PAW data, which differ from the ground state's."}, "notes": ["Spin–orbit coupling is left out, which can move the gradients at and beside Ir and Au. In our tests it moved some heavy elements' by next to nothing, and Bi's in Bi₂Se₃ by over half."], "values": {"sites": {"Ir": {"isomer_shift_mm_per_s": 1.53, "quadrupole_splitting_mm_per_s": 5.2, "Vzz_1e21_V_per_m2": 30.7, "asymmetry": 0.78, "Vzz_axis": "along c (towards a neighbouring La)"}}}, "structure": {"cell": {"a": 8.351, "b": 4.359, "c": 10.451}, "sites": [["La", "2a", 0, 0, 0], ["La", "2b", 0.5, 0, 0.1192], ["Mg", "4c", 0.188, 0, 0.7158], ["Mg", "4c", 0.2963, 0, 0.4039], ["Ir", "2a", 0, 0, 0.2801], ["Au", "2b", 0.5, 0, 0.8314]], "relaxed_in": "r²SCAN", "starting_structure": "a calculated one from the Open Quantum Materials Database"}, "ground_state": {"method": "r²SCAN", "program": "dft", "energy_above_hull_meV_per_atom": 1, "magnetic_order": "none"}, "notes_on_the_results": {"notes": ["The parameters are for atoms at rest. Velocities are for the γ ray of 73 keV. The splitting has the sign of eQVzz, for the ground level's tabulated quadrupole moment Q of +751 mb (Stone, IAEA, INDC(NDS)-0833, 2021).", "By Löwdin's projections in the DFT code, Ir's d orbitals hold 8.52 electrons, and dxy + dx²−y² − (dxz + dyz)/2 − dz² is +0.09, with z along the axis of Vzz. These counts move charge from anions to cations, so they compare only between sites with like neighbours, and to about 0.03 electron. A positive imbalance makes Vzz more positive, but uneven p orbitals, which aren't counted, often outweigh it.", "The isomer shift is against Ir metal, from the density at the nucleus by a straight line that is fitted to the measured shifts of 7 sites. So few sites make the known error itself unsure, and five of them are complex ions, which we calculated in salts of our own choice."]}, "run_times": {"this_property": ["r²SCAN single point with electric field gradients (8 atoms, 2,160 k-points): 2.0 min on 4 vCPUs (Intel Xeon).", "r²SCAN single point with electric field gradients on a coarser k-mesh as a check (8 atoms, 1,024 k-points): 1.9 min on 4 vCPUs (Intel Xeon).", "r²SCAN single point (8 atoms, 480 k-points): 42 s on 4 vCPUs (AMD EPYC).", "Together these used 18 vCPU-minutes."]}}